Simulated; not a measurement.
{"title": "In(CH₃)₃(g) → In(CH₃)₂* + CH₃*, at a threefold atom at the trench's edge and the dimer atom that it bears (bare Ga and bare As) on GaAs(001)-β2(2×4)", "sort": "dissociative adsorption", "process": "epitaxy on GaAs from the vapour, or its doping, pretreatment or contamination", "equation": "In(CH₃)₃(g) → In(CH₃)₂* + CH₃*", "surface": "GaAs(001)-β2(2×4): two As dimers on top and one in a trench. It is clean. The site is a threefold atom at the trench's edge and the dimer atom that it bears (Ga and As), which are bare. In the equation, * marks a group on the surface.", "molecules": ["trimethylindium"], "series": [{"series": "dissociative adsorption, as the reaction changes (crystal: GaAs; face: (001)-β2(2×4); cover of the other sites: none; at a threefold atom at the trench's edge and the dimer atom that it bears (bare Ga and bare As))", "what_changes": "the reaction", "here": "In(CH₃)₃(g) → In(CH₃)₂* + CH₃*"}, {"series": "dissociative adsorption, as the site changes (reaction: In(CH₃)₃(g) → In(CH₃)₂* + CH₃*; crystal: GaAs; face: (001)-β2(2×4); cover of the other sites: none)", "what_changes": "the site", "here": "at a threefold atom at the trench's edge and the dimer atom that it bears (bare Ga and bare As)"}, {"series": "dissociative adsorption, as the crystal changes (reaction: In(CH₃)₃(g) → In(CH₃)₂* + CH₃*; face: (001)-β2(2×4); cover of the other sites: none; site: a threefold atom at the trench's edge and the dimer atom that it bears)", "what_changes": "the crystal", "here": "GaAs, at a threefold atom at the trench's edge and the dimer atom that it bears (bare Ga and bare As)"}], "method": {"slab": "The slab has 7 atomic layers, and was built at the bulk's r²SCAN+rVV10 lattice constants. Its lowest two layers are held, as is the underside's ending of H on three dangling bonds in four. The top's reconstruction and cover were chosen, and weren't tested against others. For this record DFT relaxed all but the 56 held atoms of the slab's 124 (Ga₄₄As₅₆H₂₄), in a periodic cell of 15.97 by 15.97 Å at 90° (2.55 nm²) that is 27.5 Å high.", "dft": "Plane-wave PAW DFT in our DFT code, with a cutoff of 510 eV (around which the plane waves fade out), the single k-point (0.25, 0.25), Gaussian smearing of 0.02 eV and a dipole correction. Each gas is one molecule in a box, at the same cutoff. Structures were converged on r²SCAN+rVV10's own forces, to 0.03 eV/Å unless a doubt says otherwise, by our optimiser, in which a learned potential only chooses the next point. Each energy is then a single point with a search for lower electronic states, magnetic ones included. The values in HSE06-D3(BJ), rev-vdW-DF2, RPBE and ωB97M-V are such single points on r²SCAN+rVV10's structures, and not those methods' own minima or saddles. RPBE has no dispersion term, so can put a state that dispersion binds, as it does a large adsorbed molecule, far too high.", "search": "Paths were searched with the potential PET-MAD (PET-MAD-S 1.6, learned from r²SCAN without spin), with D3(BJ) added. From 2 choices of reacting atoms it relaxed 104 poses with the bonds half made, tried to climb from 19 of them to saddles, and drove the bonds from 26 other starts, and found 10 paths, repeats included. The choices were of these sorts: In(CH₃)₂ goes to the Ga atom and CH₃ to the As atom; In(CH₃)₂ goes to the As atom and CH₃ to the Ga atom. 4 of the lowest paths were then tried in DFT. The record gives one that runs downhill from the gas if there is one, and otherwise the lowest, preferring those without side reactions. A lower path, or another reaction altogether, may exist. Any barrier between the gas and the path's start wasn't searched for in DFT.", "zero_point_terms": "They are harmonic, from the vibrations of 19 atoms at and around the reacting bonds, with all the others held. Each is for r²SCAN+rVV10's own states, and needn't suit a method whose value is between others.", "warnings": "The optimiser's points go through the program's interface for dynamics, which can warn of a trajectory's energy whenever the search jumps to an unrelated structure. A real change of electronic state at a given structure shows against its single point, and is then listed as a doubt."}, "known_errors": ["This sort of step missed our check against measurements. Against 3 measured activation energies of hydrides' and HCl's sticking on Si(001) and Ge(001), with zero-point terms added and the lowest of our mechanisms for each, r²SCAN+rVV10 was off by 0.33 eV on average (98% of their mean size), and too low in each. On the same structures the error was 0.26 eV (77%) in HSE06-D3(BJ), 0.21 eV (62%) in rev-vdW-DF2, 0.19 eV (57%) in RPBE. An apparent activation energy of sticking is only a rough measure of the saddle's energy from the gas.", "In 94 random steps of this kind, a second search with two to four times the tries found a path more than 0.1 eV lower, or one with no barrier, in 6, where barriers averaged 1.0 eV. Six slower ones hadn't ended, and neither search can find a mechanism that wasn't among its routes.", "On our structures, mostly of non-metals, VASP's single points repeated 133 of r²SCAN+rVV10's barriers to 0.008 eV on average (1% of their mean size), and 159 reaction energies to 0.012 eV (1%). A finer k-mesh moved such values by under 0.01 eV on average (under 1%), and by 0.17 eV at most.", "Energies are electronic ones, extrapolated to no smearing, with no zero-point, thermal or entropy terms and no spin–orbit coupling. They hold for this slab and coverage, and the slab's size wasn't varied for this case."], "reacting_bonds": {"site_and_mechanism": "In(CH₃)₂ goes to the As atom and CH₃ to the Ga atom", "bonds_to_form": ["In125–As4", "C126–Ga14"], "bonds_to_break": ["In125–C126"]}, "outcome": "No barrier was found along this path. DFT followed it downhill to the reacted state. It starts 0.20 eV below the reactants apart, with the gas's nearest atom 3.8 Å from one of the surface's. The gas can also stay whole, as the adsorbed complex, and the barrier from that is unknown.", "values": [{"quantity": "barrier from the path's start to its end", "definition": "No saddle was found, in r²SCAN+rVV10. The other methods didn't test that.", "eV": {"r²SCAN+rVV10": 0.0}}, {"quantity": "adsorption energy", "definition": "The energy of the adsorbed complex less that of the reactants apart. It's negative where the gas binds, before it reacts. Only places near the reacting sites were searched.", "eV": {"r²SCAN+rVV10": -0.71, "HSE06-D3(BJ)": -0.86, "rev-vdW-DF2": -0.58, "RPBE": 0.2, "ωB97M-V": -0.75}, "agreement": "The slab's 4 methods with dispersion agree on the sign, and span 0.28 eV, or 39% of r²SCAN+rVV10's value. RPBE, without dispersion, has the opposite sign to r²SCAN+rVV10.", "zero_point_term_to_add_eV": {"r²SCAN+rVV10": 0.02}}, {"quantity": "reaction energy", "definition": "The energy of the path's end less that of the reactants apart. It's negative where the step releases energy. The product is the minimum in which this path ends, and may not be the lowest.", "eV": {"r²SCAN+rVV10": -1.91, "HSE06-D3(BJ)": -2.1, "rev-vdW-DF2": -1.58, "RPBE": -0.72, "ωB97M-V": -1.89}, "agreement": "The slab's 4 methods with dispersion agree on the sign, and span 0.52 eV, or 27% of r²SCAN+rVV10's value. RPBE, without dispersion, has the same sign as r²SCAN+rVV10.", "zero_point_term_to_add_eV": {"r²SCAN+rVV10": 0.06}}], "states": {"about": "All of these are r²SCAN+rVV10's, unless a key names another method. An atom's number is its place in the cell, and a bonded neighbour is any atom within about 1.3 times the sum of the covalent radii, which at a saddle can be a mere contact. Energies count from the surface before the step, with any arriving gas far away. Bader's charges are left out where their basins were doubtful, and on a slab with covalent bonds between like atoms, where their signs can mislead. Löwdin's are on another scale, and are too positive by the electrons that their orbitals miss, as their mean shows. A slab's gap and edges are those of the whole thin slab at its k-points, surface states and underside included, so they aren't the material's own. Those points omit Γ, so they can overstate even the slab's gap, and serve only to compare states. Where a molecule has no bound empty level, its LUMO is a state of its box. The dipole is the whole cell's, and is positive where its positive end is on top.", "in_order": [{"state": "the surface before the step", "is": "a minimum", "bonded_neighbours_Å": {"As4": "Ga14 2.39, Ga13 2.52, As6 2.51", "Ga14": "As4 2.39, As31 2.41, As27 2.46"}, "loewdin_charges_e": {"As4": -0.03, "Ga14": 0.23, "mean of all atoms": 0.03}, "gap_eV": {"r²SCAN+rVV10": 1.57, "HSE06-D3(BJ)": 2.01}, "band_edges_from_the_vacuum_eV": {"r²SCAN+rVV10": {"highest_filled": -5.35, "lowest_empty": -3.77}, "HSE06-D3(BJ)": {"highest_filled": -5.56, "lowest_empty": -3.55}}, "dipole_e_Å": -0.84}, {"state": "the arriving gas", "is": "a molecule of InC₃H₉", "lengths_Å": {"In125–C126": 2.17}, "bonded_neighbours_Å": {"In125": "C134 2.17, C130 2.17, C126 2.17", "C126": "H128 1.09, H129 1.09, H127 1.09, In125 2.17"}, "loewdin_charges_e": {"In125": 1.01, "C126": -0.81, "mean of all atoms": 0.03}, "homo_lumo_gap_eV": {"r²SCAN+rVV10": 4.76, "HSE06-D3(BJ)": 5.4}}, {"state": "the adsorbed complex", "is": "a minimum off the path, the lowest that was found with the gas whole, which may lie at another site", "energy_eV": -0.71, "lengths_Å": {"In125–C126": 2.19, "In125–As4": 2.92, "H132–Ga10": 2.98}, "bonded_neighbours_Å": {"As4": "Ga14 2.39, Ga13 2.51, As6 2.50, In125 2.92", "Ga10": "As22 2.43, As1 2.52, As2 2.53, As26 2.55", "In125": "C134 2.17, C126 2.19, C130 2.19, As4 2.92", "C126": "H127 1.09, H128 1.09, H129 1.09, In125 2.19", "H132": "C130 1.09"}, "loewdin_charges_e": {"As4": 0.0, "Ga10": 0.05, "In125": 0.81, "C126": -0.78, "H132": 0.15, "mean of all atoms": 0.03}, "gap_eV": {"r²SCAN+rVV10": 1.57, "HSE06-D3(BJ)": 2.01}, "dipole_e_Å": -1.02}, {"state": "the path's start", "is": "no minimum, but the point from which DFT's free relaxation began, as the potential's search placed it", "energy_eV": -0.2, "lengths_Å": {"In125–As4": 4.51, "C126–Ga14": 4.57, "In125–C126": 2.17}}, {"state": "the path's end", "is": "a minimum", "energy_eV": -1.91, "lengths_Å": {"In125–As4": 2.73, "C126–Ga14": 1.96, "In125–C126": 5.77}, "bonded_neighbours_Å": {"As4": "Ga13 2.48, Ga14 2.52, As6 2.50, In125 2.73", "Ga14": "C126 1.96, As31 2.47, As4 2.52, As27 2.52", "In125": "C130 2.15, C134 2.15, As4 2.73, As3 3.00", "C126": "H128 1.09, H127 1.09, H129 1.09, Ga14 1.96"}, "loewdin_charges_e": {"As4": -0.08, "Ga14": 0.33, "In125": 0.76, "C126": -0.73, "mean of all atoms": 0.03}, "gap_eV": {"r²SCAN+rVV10": 1.54, "HSE06-D3(BJ)": 1.97}, "dipole_e_Å": -0.32, "other_bonds_since_the_reactants": "As3–In125 formed"}]}, "structures": {"about": "Positions in Å of the reacting groups and the atoms that hold them, with the vacuum along +z. The slab is periodic in its plane, so two bonded atoms may be printed a cell apart. The minima and saddles are r²SCAN+rVV10's.", "the path's start": "As3 4.13 6.73 15.60; As4 8.05 6.72 15.60; As6 8.03 9.23 15.63; Ga13 6.08 6.18 14.10; Ga14 9.49 6.13 13.79; As27 10.09 3.98 12.77; As31 10.15 8.00 12.43; In125 10.78 6.27 19.17; C126 11.74 5.08 17.63; H127 12.73 4.79 17.99; H128 11.18 4.16 17.42; H129 11.88 5.64 16.70; C130 9.77 5.29 20.82; H131 10.50 5.10 21.61; H132 8.98 5.92 21.23; H133 9.35 4.33 20.52; C134 11.05 8.43 19.19; H135 11.22 8.83 18.19; H136 10.19 8.94 19.63; H137 11.92 8.66 19.80", "the path's end": "As3 4.16 6.80 15.53; As4 8.01 6.79 15.42; As6 8.01 9.28 15.59; Ga13 6.09 6.22 13.96; Ga14 10.10 6.11 14.18; As27 10.06 4.00 12.80; As31 10.13 7.91 12.48; In125 6.34 6.18 17.48; C126 11.70 6.10 15.33; H127 11.80 7.06 15.84; H128 11.62 5.31 16.07; H129 12.59 5.93 14.72; C130 6.11 4.05 17.60; H131 6.17 3.72 18.64; H132 5.14 3.77 17.20; H133 6.89 3.54 17.03; C134 6.13 7.87 18.80; H135 6.95 8.57 18.64; H136 5.19 8.38 18.60; H137 6.14 7.53 19.83"}, "run_times": ["relaxations with the learned potential PET-MAD and D3(BJ) (124 atoms): 31 s on 8 vCPUs (AMD EPYC).", "search for the step's paths with the learned potential PET-MAD and D3(BJ) (137 atoms): 5,220 s on 16 vCPUs (AMD EPYC).", "r²SCAN+rVV10 relaxation in our DFT code, with the learned potential PET-MAD choosing the steps, 4 runs (124 to 137 atoms): 123 to 1,217 s each on 16 vCPUs (AMD EPYC, Intel Xeon).", "r²SCAN+rVV10 single point in our DFT code, with a search for lower electronic states, 6 runs (124 to 137 atoms): 245 to 537 s each on 16 vCPUs (AMD EPYC, Intel Xeon 6975P-C).", "r²SCAN+rVV10 relaxation of a molecule in our DFT code, with the learned potential PET-MAD choosing the steps (13 atoms): 17 s on 8 vCPUs (AMD EPYC).", "r²SCAN+rVV10 single point of a molecule in our DFT code, with a search for lower electronic states (13 atoms): 26 s on 8 vCPUs (AMD EPYC).", "r²SCAN+rVV10 search for saddles and their ends in our DFT code, with the learned potential PET-MAD choosing the steps (137 atoms): 8,830 s on 16 vCPUs (AMD EPYC).", "rev-vdW-DF2 single point of a molecule in our DFT code, with a search for lower electronic states (13 atoms): 21 s on 8 vCPUs (AMD EPYC).", "RPBE single point of a molecule in our DFT code, with a search for lower electronic states (13 atoms): 12 s on 8 vCPUs (AMD EPYC).", "HSE06-D3(BJ) single point of a molecule in our DFT code, with a search for lower electronic states (13 atoms): 28 s on 8 vCPUs (AMD EPYC).", "ωB97M-V single point of a molecule in our DFT code, with a search for lower electronic states (13 atoms): 71 s on 8 vCPUs (AMD EPYC).", "rev-vdW-DF2 single point in our DFT code, with a search for lower electronic states (124 atoms): 261 s on 16 vCPUs (AMD EPYC).", "RPBE single point in our DFT code, with a search for lower electronic states (124 atoms): 142 s on 16 vCPUs (AMD EPYC).", "a run of our DFT code that needed more memory, 4 runs (124 to 137 atoms): 432 to 1,551 s each on 16 vCPUs (AMD EPYC, Intel Xeon).", "HSE06-D3(BJ) single point in our DFT code, with a search for lower electronic states (124 atoms): 2,508 s on 32 vCPUs (Intel Xeon).", "ωB97M-V single point in our DFT code, with a search for lower electronic states (124 atoms): 3,256 s on 32 vCPUs (AMD EPYC).", "rev-vdW-DF2 single points on 2 structures in our DFT code, with a search for lower electronic states (137 atoms): 519 s on 16 vCPUs (AMD EPYC).", "RPBE single points on 2 structures in our DFT code, with a search for lower electronic states (137 atoms): 952 s on 16 vCPUs (AMD EPYC 9755).", "HSE06-D3(BJ) single points on 2 structures in our DFT code, with a search for lower electronic states (137 atoms): 3,640 s on 32 vCPUs (AMD EPYC 9755).", "ωB97M-V single points on 2 structures in our DFT code, with a search for lower electronic states (137 atoms): 11,634 s on 32 vCPUs (AMD EPYC 9755).", "r²SCAN+rVV10 force constants by finite differences in our DFT code, 3 runs (124 to 137 atoms): 2,214 to 3,869 s each on 16 vCPUs (AMD EPYC, Intel Xeon).", "r²SCAN+rVV10 force constants by finite differences in our DFT code (13 atoms): 400 s on 8 vCPUs (AMD EPYC)."]}